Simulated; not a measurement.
{"formula": "Sr12Pd5In", "space_group": "Immm", "property": "magnetic ground state among collinear orders", "method": {"name": "r²SCAN", "program": "dft", "known_error": "On metals with no moment on V to Ni or in an f shell in our tests, it told rightly whether a magnet has a net moment or is an antiferromagnet in 4 of 7, gave moments to 7 of 18 that have no magnetic order, and made weak magnets' moments several times too large. Its competing phases and elements may have used any of our builds. Put on one zero, their energies agreed within 0.13 meV per atom in nine of ten, but about one magnetic run in fifty ended in another state."}, "notes": ["The moments are spins alone, and a site's is that within a sphere whose radius is about 0.4 of its atom's shortest bond.", "r²SCAN can give a metal moments that are too large, or that the real one lacks, and can choose the wrong order."], "caution": "Some of these results are doubtful; see the notes after them.", "values": {"magnetic_order": "ferromagnetic", "kind_of_order_is_decided_in_this_method": true, "net_moment_μB_per_formula_unit": 1.22, "magnetisation_T": 0.023, "site_moments_μB": {"In": 0.1}, "spin_polarisation_at_fermi_level_percent": -20, "list_of_orders": [{"order": "parallel spins", "energy_meV_per_magnetic_atom": 0}, {"order": "parallel spins with another filling of the orbitals", "energy_meV_per_magnetic_atom": 7.4}, {"order": "no moments", "energy_meV_per_magnetic_atom": 42}]}, "structure": {"cell": {"a": 10.151, "b": 10.814, "c": 11.466}, "sites": [["Sr", "8l", 0, 0.1832, 0.231], ["Sr", "8m", 0.3198, 0, 0.3398], ["Sr", "8n", 0.2871, 0.1729, 0], ["Pd", "2a", 0, 0, 0], ["Pd", "4g", 0, 0.3193, 0], ["Pd", "4j", 0.5, 0, 0.1222], ["In", "2c", 0.5, 0.5, 0]], "relaxed_in": "r²SCAN", "starting_structure": "a calculated one from the Alexandria database"}, "ground_state": {"method": "r²SCAN", "program": "dft", "energy_above_hull_meV_per_atom": 57}, "notes_on_the_results": {"notes": ["By their coarse meshes of k-points, the list's energies can be several meV off.", "The polarisation is averaged over about 0.1 eV, and is negative since it favours the minority spin.", "This is the lowest state found from four collinear starts. The list's distances and energies, per In, are from rougher runs with fewer k-points, on the structure relaxed from parallel spins. With the two compared states relaxed and with the full k-points, the best other state lies 28 meV per In higher. Most of the moment lies outside the spheres of the atoms that count as magnetic, so these energies aren't couplings between those atoms' spins."]}}